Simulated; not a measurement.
{"formula": "Ba6PdSe5", "space_group": "C2/m", "property": "dielectric response", "method": {"name": "r²SCAN perturbation theory for the field, and r²SCAN+rVV10 finite displacements for the vibrations, at 0 K", "program": "dft", "known_error": "In our tests against measurements, in r²SCAN, electronic permittivities over 5, in transition metals' compounds, were typically 16% too high (12 crystals), and static ones under 20 in those compounds were 13% off (10, mostly measured at room temperature)."}, "notes": ["The indices and the reflectance, at normal incidence, hold well below the gap and above the vibrations, and the polarisability is by Clausius and Mossotti's relation. A single permittivity is a mean over directions, and the single index and the reflectance follow from the mean electronic permittivity. The principal indices are listed lowest first, and the birefringence is their spread.", "Tensors have x along a and y in the plane of a and b, and a Born tensor is that of the atom at its site's listed position, with a row for each direction of the field. An element's sites are numbered in the structure's order.", "The listed frequencies are harmonic, at Γ and transverse, with each degenerate set given once. Stability away from Γ wasn't calculated.", "The remaining notes are on the crystal's structure and ground state.", "The gap in r²SCAN+rVV10 is typically 20 to 30% too narrow, by our tests."], "structure": {"cell": {"a": 8.066, "b": 13.97, "c": 8.066, "beta": 109.47}, "sites": [["Ba", "4i", 0.2478, 0, 0.7514], ["Ba", "8j", 0.2482, 0.1654, 0.2485], ["Pd", "2a", 0, 0, 0], ["Se", "2d", 0, 0.5, 0.5], ["Se", "4g", 0, 0.3335, 0], ["Se", "4h", 0, 0.1678, 0.5]], "relaxed_in": "r²SCAN+rVV10", "starting_structure": "a calculated one from the Alexandria database"}, "values": {"static_permittivity": 12.8, "electronic_permittivity": 5.53, "ionic_permittivity": 7.32, "refractive_index": 2.35, "principal_refractive_indices": [2.35, 2.351, 2.352], "birefringence": 0.002, "reflectance_below_the_gap": 0.163, "electronic_polarisability_Å3_per_formula_unit": 61.5, "static_permittivity_tensor": [[12.9, 0, 0], [0, 12.8, 0], [0, 0, 12.9]], "electronic_permittivity_tensor": [[5.53, 0, 0], [0, 5.52, 0], [0, 0, 5.53]], "born_charges_e": [{"site": "Ba1", "mean": 2.48, "tensor": [[2.54, 0, -0.09], [0, 2.41, 0], [-0.09, 0, 2.47]]}, {"site": "Ba2", "mean": 2.47, "tensor": [[2.44, 0.06, 0.05], [0.05, 2.51, 0.08], [0.04, 0.08, 2.47]]}, {"site": "Pd", "mean": -1.48, "tensor": [[-1.48, 0, 0], [0, -1.47, 0], [0.01, 0, -1.5]]}, {"site": "Se1", "mean": -2.7, "tensor": [[-2.85, 0, -0.02], [0, -2.41, 0], [-0.03, 0, -2.84]]}, {"site": "Se2", "mean": -2.63, "tensor": [[-2.74, 0, 0], [0, -2.75, 0], [0, 0, -2.41]]}, {"site": "Se3", "mean": -2.7, "tensor": [[-2.52, 0, 0.01], [0, -2.74, 0], [0.02, 0, -2.84]]}], "infrared_active_frequencies_cm-1": [64, 66, 66, 72, 74, 74, 76, 99, 100, 107, 109, 111, 112, 117, 119, 122, 124, 133], "permittivity_that_each_adds": [0.02, 0.04, 0.05, 0.2, 0.28, 0.28, 0.28, 0.2, 0.0, 0.95, 0.68, 0.48, 1.34, 1.22, 0.96, 0.28, 0.0, 0.05], "other_optical_frequencies_cm-1": [66, 68, 75, 76, 76, 76, 95, 99, 109, 113, 120, 124, 126, 127, 127], "highest_polar_longitudinal_frequency_cm-1": 168}, "ground_state": {"method": "r²SCAN+rVV10", "program": "dft", "energy_above_hull_meV_per_atom": 41, "magnetic_order": "none"}, "notes_on_the_results": {"notes": ["Of the 7.32 that the ions add to the mean permittivity, 1.34 comes from the vibration at 112 cm⁻¹ (kinetic energy 77% Se and 22% Ba), 1.22 from that at 117 cm⁻¹ (63% Se and 37% Ba) and 0.96 from that at 119 cm⁻¹ (66% Se and 34% Ba). The lowest vibration that adds 0.1 or more is at 72 cm⁻¹ (72% Ba and 22% Se), and adds 0.20. The polar vibrations' mean frequency, weighted by what each adds and taken over inverse squares, is 103 cm⁻¹.", "The lowest optical vibration's kinetic energy is 63% Pd and 31% Ba, and the highest one's 98% Se.", "The structure's symmetry forbids piezoelectricity."]}, "run_times": {"this_property": ["r²SCAN+rVV10 finite-difference Γ-point phonons with their ground state (12 atoms, 32 k-points): 3.9 min on 16 vCPUs (Intel Xeon).", "r²SCAN DFPT permittivity and Born charges with their ground state (12 atoms, 32 k-points, further k-points of its own for the field's response): 56 s on 16 vCPUs (AMD EPYC).", "Together these used 77 vCPU-minutes."]}}